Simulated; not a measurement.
{"fragment": "CH2C", "formula": "C2H2", "face": "δ-Ni₂Si(100)", "about": "Part of a network of reactions for the thermal atomic layer deposition of Ni2Si on itself. The slab was cut from the crystal at rev-vdW-DF2's lattice (a = 5.016, b = 3.715, c = 7.040 Å), and is 6.9 Å thick, with its lowest 44% of atoms held and Ni outermost. In rev-vdW-DF2 it had the lowest surface energy, by only 1 to 3%, of 57 endings of 9 low-index faces that aren't polar, each in its smallest cell, at chemical potentials midway between those of the film's equilibria with its two neighbouring solids. In rev-vdW-DF2's tests of this slab with Cl, CO and an adatom, a finer k-mesh than the energies' moved an energy of adsorption by up to 0.007 eV (0.5%), a wider cell (where the site was the same) by 0.009 eV (0.7%), and more held layers by 0.07 eV (5.0%), where the percentages are of those energies' mean size. The film is taken to be this form of the crystal, though it may grow in another, or be amorphous.", "method": "Plane-wave PAW DFT. rev-vdW-DF2 made the structures and vibrations, from starts that learned potentials proposed, and r²SCAN+rVV10, optB88-vdW and RPBE are single points on those structures. optB88-vdW is close kin to rev-vdW-DF2, so their agreement shows little, and RPBE has no dispersion, so it binds large fragments too weakly. A star marks what is adsorbed. Each fragment is alone in its cell on a clean face, where a film that grows is crowded and rough. Energies are electronic, with no zero-point energy unless they say so. The slab is Ni48Si24, with its lowest 32 atoms held, in a cell of 1.05 nm² by 22.5 Å, with a dipole correction. Its k-mesh is 2×2 shifted for structures and 3×3 for energies, which are extrapolated from a Gaussian smearing of 0.2 eV. Each energy had a search for lower electronic states. rev-vdW-DF2's also tested for a magnet, and the other methods have spin only where it found one. Free molecules and solids were relaxed in rev-vdW-DF2 too, in cells and meshes of their own, and each method has one cutoff for them and the slab. Atoms count as bonded within 1.22 times the sum of their covalent radii plus 0.1 Å, and hollows of different stacking aren't told apart. Wavenumbers are with the slab held still, so by the reduced mass the stretch of a bond to one of its atoms is too low, by up to about half where that atom is much the lighter.", "search": "The learned potential PET-MAD relaxed 40 starts, which were made by docking it at random sites. It then tried 16 changes to the lowest. Another learned potential relaxed 96 more starts. DFT relaxed 2 of the proposed structures.", "known_errors": ["Against 9 binding energies of H, O and small molecules on Ru, Rh and Ir, derived from measurements, the mean absolute error was 0.33 eV (29% of the mean size) in rev-vdW-DF2, 0.49 (43%) in r²SCAN+rVV10, 0.33 (29%) in optB88-vdW and 0.29 (25%) in RPBE. In rev-vdW-DF2, all of them were too strong. RPBE's error is mostly that of NH₃ and two alkanes, which it binds too weakly or not at all. In rev-vdW-DF2, 7 differences between them of over 0.2 eV (0.61 on average) were 25% off, and 100% had the right sign. So rev-vdW-DF2 missed our pass mark (0.2 eV and 25%, with differences under 50% off and 85% right in sign). Trends between faces are barely tested. No measured case had a halogen, a precursor or a large ligand, or was on Mo or a compound.", "A random 75 early fragments were searched again, about three times as hard and from another seed. In rev-vdW-DF2 that found a state over 0.1 eV lower (3% of a mean formation energy) in 6 of them, by at most 0.8 eV. The larger ones among them had had about 50 to 65 starts on PET-MAD, where later ones have 112."], "formation_energy_eV": {"reaction": "2 CH4(g) → CH2C* + 3 H2(g)", "rev-vdW-DF2": 2.35, "r²SCAN+rVV10": 2.48, "optB88-vdW": 2.43, "RPBE": 3.04, "range": "0.69 eV, 27% of their mean size (0.13 eV without RPBE)", "signs": "agree"}, "in_rev-vdW-DF2": {"bonded": "C to 3 Ni and 1 Si; C to 1 Ni", "bonds_to_the_slab_Å": {"C1–Ni(s)": [1.9, 1.95, 2.17], "C1–Si(s)": [1.92], "C2–Ni(s)": [2.07]}, "own_bonds_Å": {"C1–C2": 1.41, "C2–H3": 1.09, "C2–H4": 1.09}, "bader_charge_e": -0.96, "bader_charges_e": {"C1": -0.96, "C2": -0.1, "H3": 0.05, "H4": 0.06}, "work_function_eV": {"clean": 4.95, "with_it": 4.72}, "d_band_centre_of_the_bonded_atoms_when_clean_eV": -1.52, "largest_move_of_a_slab_atom_Å": 0.24, "wavenumbers_cm-1": "134 247 279 395 498 609 855 958 1247 1414 2998 3075", "poses_and_their_eV_above_it_on_the_structures_mesh": [["C to 3 Ni and 1 Si; C to 1 Ni", 0.0], ["C to 2 Ni and 1 Si; C to 1 Ni", 0.32]], "structure_Å": "C1 0.00 0.00 0.59; C2 0.27 -0.73 1.76; H3 -0.49 -1.42 2.16; H4 0.99 -0.35 2.50; Ni(s) -0.76 -0.82 -1.27; Si(s) 0.90 0.92 -0.83; Ni(s) 1.26 -1.40 0.07; Ni(s) -1.40 1.16 0.04"}, "run_times": ["a search for a fragment's poses with the learned potential PET-MAD (76 atoms): 250 s on 16 vCPUs (AMD EPYC).", "relaxations with a learned potential, and not DFT (76 atoms): 13 s on one shared H100.", "rev-vdW-DF2 relaxation of a slab, 3 runs (72 to 76 atoms): 23 to 83 s each on 16 vCPUs (AMD EPYC).", "rev-vdW-DF2 single point on a slab, with a search for lower electronic states, 3 runs (72 to 76 atoms): 21 to 319 s each on 16 vCPUs (AMD EPYC).", "r²SCAN+rVV10 single point on a slab, with a search for lower electronic states, 2 runs (72 to 76 atoms): 89 to 208 s each on 16 vCPUs (AMD EPYC).", "optB88-vdW single point on a slab, with a search for lower electronic states, 2 runs (72 to 76 atoms): 32 to 65 s each on 16 vCPUs (AMD EPYC).", "RPBE single point on a slab, with a search for lower electronic states, 2 runs (72 to 76 atoms): 26 to 34 s each on 16 vCPUs (AMD EPYC).", "rev-vdW-DF2 force constants of an adsorbate by finite differences in the DFT code (76 atoms): 441 s on 16 vCPUs (AMD EPYC)."]}